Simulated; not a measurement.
{"formula": "Rb2CuFe(CN)6", "space_group": "I4/mmm", "property": "infrared spectrum", "method": {"name": "r²SCAN, from the harmonic vibrations at Γ and the Born charges, with those charges from Berry phases, and with the electronic permittivity in HSE06", "program": "dft", "known_error": "In our tests of r²SCAN on 200 measured infrared and Raman lines of 41 crystals, half of the frequencies were within 1.6% and nine in ten within 7%, soft ones worst, but no intensity was compared with a measurement; none of those tests was on a magnet."}, "notes": ["In our tests HSE06's electronic permittivity was 5% below the measured one in MnO, and 7 to 25% below PBEsol+U's in four oxides.", "Only a few kinds of bond are examined in naming a mode's motion, so it may also stretch others.", "The lines are at their harmonic, transverse frequencies, and a negative one is imaginary. Stability away from Γ wasn't calculated. Intensities are areas, averaged over directions and for a mole of the formula as it's written. A relative one has the largest as 100, and is null where symmetry forbids the line. Brackets give the direction of the field that is absorbed. Only the main shares of the kinetic energy are given.", "The remaining notes are on the crystal's structure and ground state.", "r²SCAN can choose the wrong magnetic order, or give one to a crystal that really has none."], "caution": "Some of these results are doubtful; see the notes after them.", "structure": {"cell": {"a": 7.061, "c": 10.985}, "sites": [["Rb", "4d", 0, 0.5, 0.25], ["Cu", "2a", 0, 0, 0], ["Fe", "2b", 0, 0, 0.5], ["C", "4e", 0, 0, 0.3286], ["C", "8h", 0.3128, 0.3128, 0], ["N", "4e", 0, 0, 0.2221], ["N", "8h", 0.1961, 0.1961, 0]], "relaxed_in": "r²SCAN", "starting_structure": "a calculated one from the Materials Project"}, "values": {"infrared_active_lines": 14, "strongest_line_cm-1": null, "as_calculated_for_the_unstable_structure": {"strongest_line_cm-1": 2146, "its_intensity_km_per_mol": 3272, "total_intensity_km_per_mol": 5477, "highest_polar_longitudinal_frequency_cm-1": 2171, "lines": [{"frequency_cm-1": -68, "symmetry": "Eg", "relative_intensity": null, "raman_active": true, "kinetic_energy": "N 78%, C 22%", "motion": "shifts CN groups"}, {"frequency_cm-1": -50, "symmetry": "A2g", "relative_intensity": null, "raman_active": false, "kinetic_energy": "N 75%, C 25%", "motion": "shifts CN groups"}, {"frequency_cm-1": -15, "symmetry": "A2u (∥ c)", "relative_intensity": 2, "raman_active": false, "kinetic_energy": "Rb 61%"}, {"frequency_cm-1": 13, "symmetry": "B1g", "relative_intensity": null, "raman_active": true, "kinetic_energy": "Rb 100%"}, {"frequency_cm-1": 15, "symmetry": "Eu (⊥ c)", "relative_intensity": 4, "raman_active": false, "kinetic_energy": "Rb 62%"}, {"frequency_cm-1": 30, "symmetry": "Eg", "relative_intensity": null, "raman_active": true, "kinetic_energy": "Rb 99%"}, {"frequency_cm-1": 70, "symmetry": "A2u (∥ c)", "relative_intensity": 3, "raman_active": false, "kinetic_energy": "Cu 67%, Fe 16%"}, {"frequency_cm-1": 116, "symmetry": "Eu (⊥ c)", "relative_intensity": 2, "raman_active": false, "kinetic_energy": "N 83%", "motion": "shifts CN groups"}, {"frequency_cm-1": 142, "symmetry": "B1u", "relative_intensity": null, "raman_active": false, "kinetic_energy": "N 88%", "motion": "shifts CN groups"}, {"frequency_cm-1": 187, "symmetry": "Eg", "relative_intensity": null, "raman_active": true, "kinetic_energy": "N 89%", "motion": "shifts CN groups"}, {"frequency_cm-1": 248, "symmetry": "A2u (∥ c)", "relative_intensity": 2, "raman_active": false, "kinetic_energy": "N 74%"}, {"frequency_cm-1": 259, "symmetry": "Eu (⊥ c)", "relative_intensity": 3, "raman_active": false, "kinetic_energy": "Cu 37%, Fe 36%, N 17%"}, {"frequency_cm-1": 264, "symmetry": "Eu (⊥ c)", "relative_intensity": 5, "raman_active": false, "kinetic_energy": "N 61%, Cu 28%", "motion": "shifts CN groups"}, {"frequency_cm-1": 298, "symmetry": "B1g", "relative_intensity": null, "raman_active": true, "kinetic_energy": "N 84%, C 16%", "motion": "shifts CN groups"}, {"frequency_cm-1": 344, "symmetry": "Eg", "relative_intensity": null, "raman_active": true, "kinetic_energy": "C 78%, N 22%", "motion": "turns CN groups"}, {"frequency_cm-1": 347, "symmetry": "A2g", "relative_intensity": null, "raman_active": false, "kinetic_energy": "C 75%, N 25%", "motion": "turns CN groups"}, {"frequency_cm-1": 432, "symmetry": "A1g", "relative_intensity": null, "raman_active": true, "kinetic_energy": "N 56%, C 44%", "motion": "shifts CN groups"}, {"frequency_cm-1": 442, "symmetry": "A2u (∥ c)", "relative_intensity": 0, "raman_active": false, "kinetic_energy": "C 52%, N 33%", "motion": "shifts CN groups"}, {"frequency_cm-1": 486, "symmetry": "B2g", "relative_intensity": null, "raman_active": true, "kinetic_energy": "N 55%, C 45%", "motion": "shifts CN groups"}, {"frequency_cm-1": 486, "symmetry": "B1u", "relative_intensity": null, "raman_active": false, "kinetic_energy": "C 88%", "motion": "turns CN groups"}, {"frequency_cm-1": 489, "symmetry": "Eu (⊥ c)", "relative_intensity": 0, "raman_active": false, "kinetic_energy": "C 85%", "motion": "turns CN groups"}, {"frequency_cm-1": 505, "symmetry": "Eu (⊥ c)", "relative_intensity": 3, "raman_active": false, "kinetic_energy": "C 59%, N 33%", "motion": "shifts CN groups"}, {"frequency_cm-1": 526, "symmetry": "Eg", "relative_intensity": null, "raman_active": true, "kinetic_energy": "C 91%", "motion": "turns CN groups"}, {"frequency_cm-1": 533, "symmetry": "B1g", "relative_intensity": null, "raman_active": true, "kinetic_energy": "C 84%, N 16%", "motion": "turns CN groups"}, {"frequency_cm-1": 544, "symmetry": "A1g", "relative_intensity": null, "raman_active": true, "kinetic_energy": "N 55%, C 45%", "motion": "shifts CN groups"}, {"frequency_cm-1": 614, "symmetry": "A2u (∥ c)", "relative_intensity": 4, "raman_active": false, "kinetic_energy": "C 53%, Fe 39%"}, {"frequency_cm-1": 623, "symmetry": "Eu (⊥ c)", "relative_intensity": 8, "raman_active": false, "kinetic_energy": "C 47%, Fe 40%"}, {"frequency_cm-1": 2108, "symmetry": "A2u (∥ c)", "relative_intensity": 32, "raman_active": false, "kinetic_energy": "C 55%, N 45%", "motion": "stretches C–N"}, {"frequency_cm-1": 2129, "symmetry": "A1g", "relative_intensity": null, "raman_active": true, "kinetic_energy": "C 56%, N 44%", "motion": "stretches C–N"}, {"frequency_cm-1": 2146, "symmetry": "Eu (⊥ c)", "relative_intensity": 100, "raman_active": false, "kinetic_energy": "C 53%, N 47%", "motion": "stretches C–N"}, {"frequency_cm-1": 2152, "symmetry": "B2g", "relative_intensity": null, "raman_active": true, "kinetic_energy": "C 55%, N 45%", "motion": "stretches C–N"}, {"frequency_cm-1": 2210, "symmetry": "A1g", "relative_intensity": null, "raman_active": true, "kinetic_energy": "C 55%, N 45%", "motion": "stretches C–N"}]}}, "ground_state": {"method": "r²SCAN", "program": "dft", "energy_above_hull_meV_per_atom": 141, "magnetic_order": "ferromagnetic", "kind_of_order_is_decided_in_this_method": false}, "notes_on_the_results": {"notes": ["By symmetry, the optical modes are 4A1g + 3B1g + 2B2g + 5Eg, seen in Raman spectra alone; 6A2u + 8Eu, seen in infrared spectra alone; and 2A2g + 2B1u, seen in neither.", "No line or strength counts as a value, since the structure is unstable.", "The Born charges, as means over directions and each element's atoms, are 1.23 for Rb, 2.28 for Cu, −2.62 for Fe, 0.86 for C and −1.21 for N. A line's dipole needn't follow from the mean Born charges, since their principal values run from 0.22 to 2.24 for C and from −2.43 to −0.58 for N.", "An imaginary frequency means that in r²SCAN the crystal would distort along that vibration. Moving the atoms along the vibration at 68i cm⁻¹ would lower the space group to C2/m, or further, depending on how its components are combined.", "The remaining notes are on the crystal's structure and ground state.", "The crystal's relaxation began in space group Fm-3m with 16 atoms in the primitive cell, and didn't keep that symmetry.", "The magnetic order is undecided, since the lowest states are too close to rank with confidence.", "Without a U, the gap in r²SCAN of a compound with moments on an open d shell can be several times too narrow."]}, "run_times": {"this_property": ["r²SCAN finite-difference Γ-point phonons with their ground state (16 atoms, 5×5×5 k-mesh, spin-polarised): 8.3 min on 16 vCPUs (Intel Xeon).", "r²SCAN single point with Berry-phase polarisation, 19 runs (16 atoms, 6×6×6 k-mesh, spin-polarised): 13 to 69 s each on 16 vCPUs, summing to 9.2 min.", "HSE06 single point (16 atoms, 3×3×3 k-mesh, spin-polarised): 38 s on 16 vCPUs (Intel Xeon).", "HSE06 DFPT permittivity and Born charges with their ground state (16 atoms, 3×3×3 k-mesh, further k-points of its own for the field's response, spin-polarised): 3.4 min on 32 vCPUs (Intel Xeon).", "Together these used 6.6 vCPU-hours."]}}